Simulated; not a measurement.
{"formula": "CaAuSi", "space_group": "Pnma", "property": "orbital make-up of the electronic states", "method": {"name": "r²SCAN, with Löwdin's projections of the states", "program": "our DFT code", "known_error": "In our tests on 61 crystals, our DFT code and VASP agreed within 0.05 eV on a centre and 1 point on a share nine times in ten, but another choice of orbitals often changes a share by 10 to 60% of itself, and typically moves a centre by 0.1 eV, or by 0.3 for an early metal's d and 0.7 for a metal's p."}, "notes": ["Our DFT code projects the states on free atoms' orbitals, made orthogonal by Löwdin's method, and our own script averages over energy, so counts and shares are approximate.", "A shell's centre is the mean energy of the middle 80% of its filled states, over all its element's atoms, and its marks are the means around their 10% and 90% points. Its count includes its share of the bonds, so a formally empty shell has one too.", "Energies are from the Fermi level, and states are counted down to −12 eV, or −17 for Si 3p. A shell may have gaps between its marks, so its centre is a mean and needn't be a level. Weight in a distant band can pull a mark far out, and the centre too.", "Densities of states are of both spins, and are converged to about 5%, except beside narrow peaks and in dips. Those at the Fermi level are averaged over about 0.1 eV, so beside a steep edge they take in its tail.", "The rest of the states lies in shells that aren't named, such as most elements' outer s, or in no orbital, as between the atoms. Most metals' empty p shells aren't projected on, so their neighbours' counts and shares take in part of that weight.", "The empty d shell of Ca is projected on for the shares, and not for the counts.", "The d shell of Ca is wide enough to take in part of the neighbours' states, so its weight at the Fermi level can be too high.", "These states are calculated without spin–orbit coupling, which would split Au 5d."], "values": {"filled_shells": {"Au 5d": {"electrons_per_atom": 9.6, "centre_eV": -5.29, "lower_mark_eV": -6.3, "upper_mark_eV": -3.9}, "Si 3p": {"electrons_per_atom": 3.6, "centre_eV": -2.8, "lower_mark_eV": -6.1, "upper_mark_eV": -0.5}}, "states_at_the_fermi_level_per_eV_per_atom": 0.39, "mean_states_per_eV_per_atom_in_ranges_from_the_fermi_level": {"−1.5 to 0 eV": 0.46, "−0.3 to 0 eV": 0.42, "0 to 0.3 eV": 0.35, "0 to 1.5 eV": 0.24}, "shares_at_the_fermi_level_percent": {"Si 3p": 50, "Ca 3d": 28, "Au 5d": 11, "the rest": 12}, "states_at_the_fermi_level_per_eV_per_atom_of_its_element": {"Ca 3d": 0.33, "Au 5d": 0.13, "Si 3p": 0.58}}, "structure": {"cell": {"a": 7.236, "b": 4.387, "c": 7.586}, "sites": [["Ca", "4c", -0.0001, 0.25, 0.2014], ["Au", "4c", 0.1954, 0.25, 0.5833], ["Si", "4c", 0.3087, 0.25, 0.9103]], "relaxed_in": "r²SCAN", "starting_structure": "a calculated one from the Open Quantum Materials Database"}, "ground_state": {"method": "r²SCAN", "program": "our DFT code", "energy_above_hull_meV_per_atom": 42, "magnetic_order": "none"}, "notes_on_the_results": {"notes": ["Within 1.5 eV of the Fermi level the density of states, per eV and atom and averaged over about 0.1 eV, is highest (0.63) at −1.40 eV. It stays above half of that from −2.12 to +0.23 eV, which reaches beyond those 1.5 eV. Within 1.5 eV of the Fermi level it is lowest (0.13) at +1.25 eV.", "The remaining notes are on the crystal's structure and ground state.", "The crystal lies 42 meV per atom above another structure of this formula, one from OQMD in space group Imm2."]}, "run_times": {"this_property": ["Our DFT code, r²SCAN single point with density of states, 2 runs (12 atoms, 200 k-points, 1,215-point k-mesh for the density of states): 30 to 38 s each on 16 vCPUs (Intel Xeon).", "Of these, the runs added for the analysis of the shells (methods run: r²SCAN) used 10 vCPU-minutes.", "Of these, the runs added for the analysis of the Fermi level (methods run: r²SCAN) used 8.0 vCPU-minutes.", "A calculation may also rest on runs that weren't added for it."]}}